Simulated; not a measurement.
{"formula": "Mg2MnBr6", "space_group": "P-31m", "property": "altermagnetism and spin splitting", "method": {"name": "r²SCAN+U+rVV10 (U = 1.7 eV on Mn)", "program": "dft", "known_error": "Its classing of a given order agreed with a second analysis for all 137 antiferromagnets in our tests, so it is as sure as the calculated order and structure."}, "notes": ["These values belong to the calculated collinear order, which may well not be the real one, and another order would have others.", "In the calculated order, spins are opposed in all of the Mn–Mn pairs at 6.26 Å and in none at 6.65 Å. The real crystal's pattern can be another.", "The remaining notes are on the crystal's structure and ground state.", "In our tests on five chlorides and bromides, the gap in r²SCAN with a U was up to 1.5 eV too narrow.", "r²SCAN+U+rVV10 can choose the wrong magnetic order, or give one to a crystal that really has none."], "values": {"is_altermagnet": false, "largest_spin_moment_within_a_sphere_μB": 4.56}, "structure": {"cell": {"a": 6.649, "c": 6.258}, "sites": [["Mg", "2c", "1/3", "2/3", 0], ["Mn", "1a", 0, 0, 0], ["Br", "6k", 0.336, 0, 0.2406]], "relaxed_in": "r²SCAN+U+rVV10 (U = 1.7 eV on Mn)", "starting_structure": "a calculated one from the Alexandria database"}, "ground_state": {"method": "r²SCAN+U+rVV10", "program": "dft", "energy_above_hull_meV_per_atom": 0, "magnetic_order": "antiferromagnetic"}, "notes_on_the_results": {"notes": ["It isn't an altermagnet, since a translation takes one spin's atoms to the other's, which makes the two spins' bands the same at every k-point. None of the orders that were searched is one."]}}